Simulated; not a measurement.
{"material": "amorphous Al₁O₀.₃₃N₀.₇₈ on 4H-SiC", "family": "amorphous insulators on GaN and silicon carbide", "design": {"channel": "4H-SiC", "host": "Al", "guest": null, "share": 0.4, "nitrogen": 0.7}, "what": "band alignment of amorphous Al₁O₀.₃₃N₀.₇₈ on 4H-SiC(0001)", "method": "The line-up is the mean of 7 stacks in r²SCAN, and the insulator's edges are the median of 6 vibrating cells in dielectric-dependent PBE0. All were quenched with the learned potential PET-MAD. The channel's edges are HSE06's, with spin–orbit coupling. The code is our DFT code, but for the channel's lattice and spin–orbit shift and the permittivity, which are VASP's. The interfaces are abrupt, with no interlayer. A stack has a gap if r²SCAN gives it over 0.3 eV at its one k-point. The others are averaged in, and the barriers are unsound if they are the majority. VASP is version 6.6.1, in our patched build r9 for the channel, and our patched build r10 for the permittivity. Stacks and cells of the glass are tested by their structures, with limits of our own, and those that fail are left out of the means. A stack fails if no chain of bonds leads through its insulator, if it holds a molecule of N₂, or if it partly crystallised. A cell of the glass fails for either of the last two reasons, and also counts as partly crystallised if neighbouring cations' bond-order vectors q₆ overlap by over 0.5 on average. One with a bond between two anions is also run in r²SCAN on 2×2×2 k-points, and fails unless it has a gap of at least 0.5 eV there. Any that fail several tests are counted under only one. The method's own check against measurements was made without these tests. PET-MAD gives forces in two ways, as the gradient of its energy and by a quicker direct prediction, which needn't agree with it. The glass alone was quenched with the gradient. The stacks, and the glasses in the method's own check against measurements, were quenched with the direct forces. On average, the middles of the stacks' films are 98% as dense as the glass. The optical permittivity is from r²SCAN in VASP.", "check_against_measurements": {"summary": "Barriers for holes were compared with 18 photoemission values from three groups, mostly of simple oxides on GaN. A change of insulator within one group's values was 0.63 eV off, against 1.03 eV for predicting no change, but among the metal oxides alone it was hardly better than predicting no change. Barriers for electrons failed the same check (1.6 eV off, no better than no change), and oxynitrides, the interface's own dipole and the other properties are unchecked.", "properties": {"barrier for holes": {"bar": "missed, with an error in a change of 0.63 eV, where 0.5 was allowed and predicting no change gives 1.03", "least_change_taken_as_resolved": "0.65 eV"}}, "failed": {"barrier for electrons": "an error in a change of 1.63 eV, against a bar of 0.50 and 1.60 for predicting no change"}}, "known_limit": "Against 12 measured cases on GaN and SiC, ten of this method's conduction edges were within about 0.8 eV, as often high as low. MgO's was about 3 eV too low, and that of an oxide of Al and Ti 1.5 eV too high. So a change in the barrier for electrons between insulators was no better than predicting none.", "caveats": ["By our own rule, a cell is partly crystallised if its cations' strongest Bragg peak is over half a perfect crystal's. Glassy ones have 0.15 to 0.4 of it, and some lie between.", "The hybrid's gaps of these glasses can miss those of real films by about 2 eV either way. Silica's is 9.9 eV against a measured 8.9 (Afanas'ev and Stesmans, 2000), and MgO's barriers on GaN are 2.3 eV for holes and 0.1 for electrons, against a measured 1.2 and 2.8 (Supardan and colleagues, 2019)."], "percent_of_stacks_with_a_gap": 100.0, "channel_gap_ev": 3.137, "values": {"electron_barrier_ev": 0.437, "hole_barrier_ev": 0.672, "insulator_gap_ev": 4.246, "density_g_cm3": 3.034, "optical_permittivity": 3.93}, "standard_errors_of_sampling": {"electron_barrier_ev": 0.147, "hole_barrier_ev": 0.136, "insulator_gap_ev": 0.084, "density_g_cm3": 0.021, "optical_permittivity": 0.024}, "tests_of_the_structures": {"stacks": {"calculated": 10, "passed": 7, "partly_crystallised": 3}, "cells_of_the_glass": {"calculated": 6, "passed": 6}}, "definitions": "The barrier for holes is the channel's valence edge less the insulator's, and that for electrons is the insulator's conduction edge less the channel's. By our own rule, the glass's valence edge passes over one filled level for every 20 anions, which in oxides usually puts it 0.2 to 0.7 eV under the highest, and with nitrogen can put it further. Its conduction edge passes over up to as many empty levels that are spread over fewer than ten atoms.", "run_times": ["r²SCAN and HSE06 on the channel's crystal in our DFT code (8 atoms): 8 s on 16 vCPUs (Intel Xeon).", "melt and quench of the insulator on the channel with PET-MAD, 10 runs (310 atoms): 708 to 1,739 s each on 16 vCPUs (AMD EPYC, Intel Xeon).", "r²SCAN relaxation of the stack in our DFT code, 10 runs (406 atoms): 131 to 366 s each on 16 vCPUs (AMD EPYC, Intel Xeon).", "melt, quench and vibrations of the glass with PET-MAD, on its energy's gradient, 6 runs (135 atoms): 4,483 to 4,625 s each on 4 vCPUs (AMD EPYC).", "r²SCAN relaxation of the glass in our DFT code, 6 runs (135 atoms): 66 to 176 s each on 16 vCPUs (AMD EPYC).", "levels of the glass in our DFT code, once with HSE06 and twice with dielectric-dependent PBE0, 6 runs (135 atoms): 134 to 224 s each on 16 vCPUs (AMD EPYC, Intel Xeon)."]}